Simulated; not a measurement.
{"formula": "AgFeF4", "space_group": "Pmna", "property": "Bader charges", "method": {"name": "r²SCAN+U (U = 2.5 eV on Fe), with Bader's analysis of the density", "program": "our DFT code", "known_error": "In our tests on over 100 crystals, our DFT code's and VASP's mean charges of an element differed by 0.01 e in the median, and by about 0.3 e at most, in perchlorates, where our DFT code's match a calculation with all the electrons."}, "notes": ["A Bader charge is not an oxidation state: in a salt it's usually smaller, and in an alloy it also counts how the atoms share the space.", "Our own script averages the atoms' charges, and gives any maximum of the density on a bond between two like atoms of a non-metal or metalloid to those atoms.", "The remaining notes are on the crystal's structure and ground state.", "In our tests on five chlorides and bromides, the gap in r²SCAN with a U was up to 1.5 eV too narrow. We have tested no fluoride, whose gap may be several eV too narrow.", "r²SCAN+U can choose the wrong magnetic order, or give one to a crystal that really has none."], "structure": {"cell": {"a": 5.394, "b": 5.821, "c": 5.167}, "sites": [["Ag", "2a", 0, 0, 0], ["Fe", "2c", 0.5, 0.5, 0], ["F", "4g", 0.25, 0.3941, 0.25], ["F", "4h", 0, 0.2029, 0.6435]], "relaxed_in": "r²SCAN+U (U = 2.5 eV on Fe)", "starting_structure": "a calculated one from the Open Quantum Materials Database"}, "values": {"mean_charges_e": {"Ag": 0.82, "Fe": 2.15, "F": -0.74}, "mean_basin_volumes_Å3": {"Ag": 20.6, "Fe": 7.2, "F": 13.3}}, "ground_state": {"method": "r²SCAN+U", "program": "our DFT code", "energy_above_hull_meV_per_atom": 28, "magnetic_order": "antiferromagnetic"}, "run_times": {"this_property": ["Our DFT code, r²SCAN+U single point with Bader charges (12 atoms, 240 k-points, spin-polarised): 25 s on 16 vCPUs (AMD EPYC)."]}}